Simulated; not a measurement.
{"formula": "CuInSe2", "space_group": "I-42d", "property": "relaxed structure and ground state", "method": {"name": "LAK", "program": "VASP 6.6.1", "in_general": "The crystal is relaxed with density functional theory in VASP, a plane-wave PAW code, using LAK, a meta-GGA functional, with spin. DFT starts from a learned potential's guess (PET-MAD or PET-OMat) where that lies near the starting structure, and from the starting structure too where the guess goes far. A few collinear magnetic orders are tried wherever a moment survives, and the relaxation keeps the starting symmetry unless such an order lowers it. All this is at 0 K, for perfectly ordered crystals, without zero-point energy, spin–orbit coupling, a Hubbard U or long-range dispersion forces. VASP gives the energies, forces and stresses, and our own optimiser moves the atoms and the cell, with the stress corrected for the finite cutoff."}, "structure": {"cell": {"a": 5.914, "c": 11.863}, "sites": [["Cu", "4a", 0, 0, 0], ["In", "4b", 0, 0, 0.5], ["Se", "8d", 0.2247, 0.25, 0.125]], "relaxed_in": "LAK", "starting_structure": "a measured one from the Crystallography Open Database", "before_relaxation": {"space_group": "I-42d", "cell": {"a": 5.784, "c": 11.621}, "sites": [["Cu", "4a", 0, 0, 0], ["In", "4b", 0, 0, 0.5], ["Se", "8d", 0.2274, 0.25, 0.125]]}}, "values": {"volume_Å3_per_atom": 25.93, "density_g_per_cm3": 5.38, "formation_energy_eV_per_atom": -0.62, "band_gap_eV": 0.16, "least_direct_gap_eV": 0.16, "magnetic_order": "none"}, "measured": ["Measured at 293 K: a = 5.784 Å and c = 11.621 Å (Souilah et al., Journal of Solid State Chemistry, 2010; COD 1563481). The relaxed volume is 6.7% larger. In the measured cell, the relaxed fractional coordinates put every atom within 0.02 Å of its measured place."], "notes_on_the_results": {"notes": ["Relaxed CuInSe₂: space group I-42d, 8 atoms in the primitive cell, 25.93 Å³ per atom, 5.38 g/cm³", "Neighbours: Cu has 4 Se at 2.48 Å [CuSe₄ tetrahedron]. In has 4 Se at 2.65 Å [InSe₄ tetrahedron]. Se has 2 Cu at 2.48 Å and 2 In at 2.65 Å.", "Formation energy: −0.620 eV per atom, from fcc Cu (space group Fm-3m), tetragonal In (space group I4/mmm) and trigonal Se (space group P3_121).", "Magnetism: no moments survive from a start with parallel spins.", "Band gap (LAK): 0.16 eV, direct, at Γ."]}, "run_times": {"this_calculation": ["VASP, LAK single point, 3 runs (8 atoms): from 2.5 min (128 k-points) to 2.5 min (32 k-points, spin-polarised, light settings) on 4 vCPUs (AMD EPYC), summing to 7.5 min.", "The learned potential PET-OMat, finite-difference Hessian to precondition DFT's relaxation (8 atoms): 9 s on 4 vCPUs (Intel Xeon).", "VASP, LAK relaxation (8 atoms, 75 k-points, 4 steps): 6.7 min on 4 vCPUs (AMD EPYC).", "VASP, LAK single point with band energies (8 atoms, 5×5×5 k-mesh, bands at 76 k-points): 9.2 min on 4 vCPUs (AMD EPYC).", "Together these used 94 vCPU-minutes."]}}